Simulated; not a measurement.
{"formula": "Co3Zn22", "space_group": "C2/m", "property": "plasma frequency and Fermi velocity", "method": {"name": "r²SCAN", "program": "The DFT code and BoltzTraP2 26.3.1", "known_error": "In our tests on 28 metals, its plasma frequencies missed the measured ones by 13% in the median and were mostly too high, most of all in the magnets Fe and FeSn, at 1.7 and 2.6 times the measured."}, "notes": ["BoltzTraP2 interpolated the bands from 1288 irreducible k-points. The sums over the Fermi surface are at 300 K, without spin–orbit coupling. The plasma frequency is Drude's, unscreened. All electrons are taken to have one mean free path λ, which isn't calculated. Correlations that make electrons heavier are left out.", "These are the figures of the magnetic order that is given, and can change much with that order.", "The remaining notes are on the crystal's structure and ground state.", "r²SCAN puts the magnetic metals Cr, Fe and Co too low in energy beside many of their compounds, so one that has been made can seem unstable, most of all where that element is among its competing phases."], "caution": "The crystal's structure or ground state is in some doubt; see the notes after the results.", "values": {"plasma_frequency_eV": 3.7, "rms_fermi_velocity_1e5_m_per_s": 4.45, "resistivity_times_mean_free_path_1e-16_ohm_m2": 17.1, "lowest_plasma_frequency_eV": 3.5, "highest_plasma_frequency_eV": 3.87, "resistivity_times_mean_free_path_along_best_axis_1e-16_ohm_m2": 15.9, "resistivity_times_mean_free_path_along_worst_axis_1e-16_ohm_m2": 18.3}, "structure": {"cell": {"a": 13.124, "b": 7.349, "c": 7.546, "beta": 110.76}, "sites": [["Co", "2a", 0, 0, 0], ["Co", "4i", 0.3428, 0, 0.5553], ["Zn", "4h", 0, 0.3254, 0.5], ["Zn", "4i", 0.0223, 0, 0.6764], ["Zn", "4i", 0.1706, 0, 0.2836], ["Zn", "4i", 0.3123, 0, 0.8738], ["Zn", "4i", 0.3528, 0, 0.2275], ["Zn", "8j", 0.0454, 0.2987, 0.1899], ["Zn", "8j", 0.1558, 0.1808, 0.9624], ["Zn", "8j", 0.1918, 0.1911, 0.596]], "relaxed_in": "r²SCAN", "starting_structure": "a guess, made by putting other elements into another crystal's structure, and relaxing or resizing it with learned potentials"}, "ground_state": {"method": "r²SCAN", "program": "dft", "energy_above_hull_meV_per_atom": 3, "magnetic_order": "antiferromagnetic"}, "notes_on_the_results": {"notes": ["The plasma frequency is 3.87 eV at 3° from [10−1], 3.70 along b and 3.50 at 21° from the normal to the ab plane, with a root mean square of 3.70. On their own k-mesh, these sums have 0.36 states per eV and atom at the Fermi level.", "The resistivity times λ is 15.9 × 10⁻¹⁶ Ω m² at 3° from [10−1], 17.4 along b and 18.3 at 27° from the normal to the ab plane, with a harmonic mean of 17.1.", "The remaining notes are on the crystal's structure and ground state.", "Only some starts reach its moments, and DFT often gives such a metal moments that the real one lacks, so this one's may not be real."]}, "run_times": {"this_property": ["r²SCAN single point with band energies, 8 runs (25 atoms, 280 k-points, spin-polarised): from 8.6 min (bands at 72 k-points) to 24 min (bands at 320 k-points) on 16 vCPUs, summing to 1.8 h.", "BoltzTraP2, band interpolation and Boltzmann transport, 4 runs (25 atoms, 16 bands): from 6 s (72 irreducible k-points) to 22 s (1,288 irreducible k-points) on 4 vCPUs (AMD EPYC), summing to 48 s.", "Together these used 29 vCPU-hours."]}}